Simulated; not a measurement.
{"formula": "RuSb2", "space_group": "Pnnm", "property": "thermal expansion", "method": {"name": "the quasi-harmonic approximation to first order (Grüneisen's relation), by finite displacements in r²SCAN", "program": "The DFT code for the forces and stresses, with our own scripts for the phonons and their sums", "known_error": "In our test of r²SCAN on 31 insulators without moments, mostly simple and all bonded in three dimensions, the mean coefficient near 300 K was typically 9% from the measured one, and nine in ten were within 20%, while the seven whose axes were compared, all uniaxial, were typically 1 × 10⁻⁶/K off along an axis and 4 at worst, which a crystal that expands more may exceed."}, "notes": ["The phonons are frozen waves at 3 special wavevectors, in supercells of up to 24 atoms, with the crystal pulled and pushed by up to 0.8%.", "The modes and the stiffness are kept as at 0 K, so above 300 K a real crystal's coefficient usually rises further than these do.", "The full quasi-harmonic approximation, which lets the crystal soften as it swells and here, as a simplification, takes each frequency as a straight line in the strain, is no surer than the first order.", "In our test, a finer set of wavevectors typically moved the Grüneisen parameter of a group of modes by under 0.1, but by up to 0.4, and its mean frequency by up to 6%.", "The listed modes are at the volume of 0 K, and their Grüneisen parameters are for pressure from all sides. A single mode's is less sure than a group's, above all at a low frequency.", "Left out are defects, melting and other changes of phase, and any anharmonicity beyond the modes' shift with strain.", "A mean coefficient is over the directions, and at one temperature unless a range is named. The bulk moduli are Reuss's bound. Those at 0 and 300 K are the static lattice's at those temperatures' volumes, so they have only the softening that comes from swelling. The modes are grouped by frequency, and their Grüneisen parameters are weighted by heat capacity. Those, the thermal pressures and any compliances are at the volume of 0 K with zero-point motion, and the mean coefficient is the thermal pressure over three times the modulus there.", "Wavevectors q are in the reciprocal axes of the conventional cell.", "The values leave out spin–orbit coupling."], "caution": "The crystal's structure or ground state is in some doubt; see the notes after the results.", "values": {"mean_linear_expansion_at_300_K_1e-6_per_K": 7.2, "expansion_by_axis_at_300_K_1e-6_per_K": {"a": 6.8, "b": 6.7, "c": 8.1}, "thermal_pressure_by_axis_at_300_K_MPa_per_K": {"a": 2.9, "b": 2.8, "c": 2.4}, "compliances_at_0_K_per_TPa": {"S11": 5.03, "S22": 3.84, "S33": 5.62, "S12": -1.27, "S13": -1.71, "S23": -0.17}, "mean_linear_expansion_by_temperature_1e-6_per_K": {"100 K": 4.6, "200 K": 6.7, "300 K": 7.2, "400 K": 7.4, "500 K": 7.5, "700 K": 7.6, "1000 K": 7.7, "1300 K": 7.8}, "mean_linear_expansion_from_300_to_1000_K_1e-6_per_K": 7.6, "fully_quasi_harmonic_expansion_at_300_K_1e-6_per_K": 7.5, "mean_gruneisen_parameter_at_300_K": 1.45, "mean_frequency_by_third_of_the_modes_cm-1": {"lowest": 101, "middle": 166, "highest": 218}, "gruneisen_parameter_by_third_of_the_modes": {"lowest": 0.9, "middle": 1.5, "highest": 1.9}, "part_of_mean_expansion_by_third_of_the_modes_1e-6_per_K": {"lowest": 1.6, "middle": 2.5, "highest": 3.1}, "thermal_pressure_at_300_K_MPa_per_K": 2.6, "zero_point_swelling_percent_of_volume": 0.29, "volume_at_300_K_Å3_per_atom": 21.66, "density_at_300_K_g_per_cm3": 8.81, "static_bulk_modulus_GPa": 124, "bulk_modulus_at_0_K_GPa": 122, "bulk_modulus_at_300_K_GPa": 120, "heat_capacity_at_constant_pressure_at_300_K_J_per_K_mol_atoms": 23.9, "specific_heat_at_300_K_J_per_g_K": 0.208, "calculated_wavevectors": [{"at": "q = (1/2, 0, 0)", "percent_of_zone": 25.0, "modes_as_cm-1_and_gruneisen_parameter": [[78, 0.4], [78, 0.4], [88, 0.8], [88, 0.8], [105, 1.3], [105, 1.3], [127, 1.3], [127, 1.3], [137, 1.7], [137, 1.7], [171, 1.52], [171, 1.52], [195, 1.39], [195, 1.39], [218, 2.15], [218, 2.15], [254, 1.7], [254, 1.7]]}, {"at": "q = (1/2, 0, 1/4)", "percent_of_zone": 50.0, "modes_as_cm-1_and_gruneisen_parameter": [[79, 0.7], [79, 0.7], [103, 1.1], [103, 1.1], [134, 1.0], [134, 1.0], [150, 1.6], [150, 1.6], [165, 1.8], [165, 1.8], [185, 1.38], [185, 1.38], [203, 1.81], [203, 1.81], [219, 2.17], [219, 2.17], [229, 1.8], [229, 1.8]]}, {"at": "q = (1/2, 0, 1/2)", "percent_of_zone": 25.0, "modes_as_cm-1_and_gruneisen_parameter": [[71, 0.7], [71, 0.7], [112, 0.9], [112, 0.9], [149, 0.9], [149, 0.9], [170, 1.53], [170, 1.53], [174, 1.55], [174, 1.55], [195, 1.5], [195, 1.5], [207, 2.23], [207, 2.23], [211, 1.86], [211, 1.86], [227, 2.19], [227, 2.19]]}]}, "measured": ["Measured: density 9.063 g/cm³ (loellingite, 298 K).", "Measured: density 9.18 g/cm³ (loellingite, 298 K).", "Measured: volume 21.05 Å³/atom (diffraction)."], "structure": {"cell": {"a": 5.979, "b": 6.714, "c": 3.214}, "sites": [["Ru", "2a", 0, 0, 0], ["Sb", "4g", 0.1825, 0.3588, 0]], "relaxed_in": "r²SCAN", "starting_structure": "a measured one from the Crystallography Open Database"}, "ground_state": {"method": "r²SCAN", "program": "dft", "energy_above_hull_meV_per_atom": 0, "magnetic_order": "none"}, "notes_on_the_results": {"notes": ["The wavevectors were chosen by the learned potentials PET-OMAD and PET-MAD, which give 9.5 and 5.9 × 10⁻⁶/K for the mean coefficient at 300 K, on structures that the potentials relaxed and DFT didn't. In our tests such a set typically missed a denser one's mean coefficient by 1%, and one time in ten by 4%, and an axis by three times as much.", "No mode at these wavevectors has a negative Grüneisen parameter.", "In DFT the crystal has no imaginary mode at the wavevectors that were calculated for these numbers, near the volume that zero-point motion gives it. The electrons are smeared by 0.25 eV, which can hide an instability that comes from states near the Fermi level. The crystal is stable throughout the zone in the learned potentials PET-OMAD, PET-MAD and PET-OMat, on structures that the potentials relaxed and DFT didn't.", "A separate calculation of its harmonic spectrum, by frozen waves, found no imaginary mode at its own wavevectors.", "The remaining notes are on the crystal's structure and ground state.", "In r²SCAN, a gap as narrow as this crystal's is often half the real one, or less."]}, "run_times": {"this_property": ["The learned potential PET-OMAD, relaxation, and quasi-harmonic phonons in supercells (6-atom unit cell): 90 s on 4 vCPUs (AMD EPYC).", "The learned potential PET-MAD, relaxation, and quasi-harmonic phonons in supercells (6-atom unit cell): 2.1 min on 4 vCPUs (AMD EPYC).", "The learned potential PET-OMat, relaxation, and quasi-harmonic phonons in supercells (6-atom unit cell): 93 s on 4 vCPUs (AMD EPYC).", "r²SCAN single point, 20 runs (6 atoms, 660 k-points): 21 to 35 s each on 4 vCPUs (Intel Xeon), summing to 9.4 min.", "r²SCAN single point, 54 runs: from 8 s (12 atoms, 112 k-points) to 86 s (24 atoms, 54 k-points) on 16 vCPUs, summing to 22 min.", "Together these used 6.8 vCPU-hours."]}}